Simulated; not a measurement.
{"formula": "Rb2PtC2", "space_group": "P-3m1", "property": "Seebeck coefficient against doping and temperature", "of": {"carriers": "electrons"}, "method": {"name": "Boltzmann equation at a constant relaxation time, on r²SCAN's bands with spin–orbit coupling", "program": "The DFT code and BoltzTraP2 26.3.1", "known_error": "In our tests on 18 doped crystals with gaps under 1 eV in r²SCAN, it missed 76 measured coefficients by 24 μV/K in the median, and nine in ten by under 100."}, "notes": ["BoltzTraP2 interpolated the bands from 459 k-points that symmetry leaves distinct, and misses further points near the edges by about 1 meV.", "Each mass is that of one parabolic band with as many electrons and the same conductivity or Seebeck coefficient. Those are of the electrons alone, and count the undoped crystal's own among them.", "The values without an axis are for grains of all orientations side by side.", "While one sign of carrier conducts, the coefficient depends on how the relaxation time changes with energy, and not on its length. The second set of values has scattering in proportion to the density of states, which in doped crystals missed measurements by more, nearly always falling short, and sometimes had the wrong sign.", "The highest power factor is sought among the dopings of 10¹⁷ to 10²¹ per cm³ that give the coefficient the carriers' own sign, and leave the Fermi level within 0.5 eV of the gap.", "Doping only moves the Fermi level in the static crystal's bands, which is crude at 10²¹ per cm³. Phonon drag and polarons are left out, and whether the crystal can be so doped or so heated isn't calculated.", "The remaining notes are on the crystal's structure and ground state.", "In an intermetallic compound, boride, carbide or silicide of a transition metal, the gap in r²SCAN can be too wide as well as too narrow.", "With spin–orbit coupling a gap in r²SCAN is usually too narrow, so it needn't be nearer the real one than the gap without."], "caution": "Some of these results are doubtful; see the notes after them.", "values": {"net_doping_per_cm3": [1e+18, 1e+19, 1e+20, 1e+21], "seebeck_coefficient_microvolt_per_K": {"300 K": [-494, -298, -126, -36], "600 K": [-590, -393, -206, -66], "900 K": [-287, -438, -256, -90]}, "seebeck_coefficient_with_scattering_by_density_of_states_microvolt_per_K": {"300 K": [-438, -245, -82, -20], "600 K": [-528, -332, -147, -40], "900 K": [-425, -383, -196, -60]}, "seebeck_coefficient_by_axis_microvolt_per_K": {"a": {"300 K": [-492, -297, -123, -11], "600 K": [-578, -381, -190, -30], "900 K": [-581, -424, -229, -50]}, "c": {"300 K": [-494, -299, -127, -41], "600 K": [-592, -397, -210, -72], "900 K": [-235, -442, -262, -96]}}, "conductivity_over_relaxation_time_1e18_per_ohm_m_s": {"300 K": [0.086, 0.85, 8.0, 58], "600 K": [0.077, 0.76, 7.3, 55], "900 K": [0.14, 0.69, 6.6, 52]}, "conductivity_over_relaxation_time_by_axis_1e18_per_ohm_m_s": {"a": {"300 K": [0.029, 0.28, 2.7, 14], "600 K": [0.025, 0.24, 2.3, 12], "900 K": [0.031, 0.2, 1.9, 11]}, "c": {"300 K": [0.2, 2.0, 19, 150], "600 K": [0.18, 1.8, 17, 140], "900 K": [0.35, 1.7, 16, 130]}}, "undoped_seebeck_coefficient_microvolt_per_K": {"600 K": -59, "900 K": -20}, "undoped_seebeck_coefficient_with_scattering_by_density_of_states_microvolt_per_K": {"600 K": -570, "900 K": -300}, "undoped_seebeck_coefficient_by_axis_microvolt_per_K": {"a": {"600 K": -877, "900 K": -621}, "c": {"600 K": 53, "900 K": 53}}, "undoped_conductivity_over_relaxation_time_1e18_per_ohm_m_s": {"600 K": 0.0037, "900 K": 0.12}, "undoped_conductivity_over_relaxation_time_by_axis_1e18_per_ohm_m_s": {"a": {"600 K": 0.00067, "900 K": 0.019}, "c": {"600 K": 0.0097, "900 K": 0.31}}, "undoped_carriers_of_each_sign_per_cm3": {"600 K": 2.7e+16, "900 K": 9.4e+17}, "fermi_level_above_the_conduction_band_bottom_eV": {"300 K": [-0.08, -0.02, 0.07, 0.28], "600 K": [-0.23, -0.11, 0.03, 0.27], "900 K": [-0.36, -0.21, -0.02, 0.26]}, "conductivity_mass_in_electron_masses": {"300 K": [0.33, 0.33, 0.35, 0.49], "600 K": [0.37, 0.37, 0.38, 0.51], "900 K": [0.41, 0.41, 0.43, 0.54]}, "seebeck_mass_in_electron_masses": {"300 K": [1.0, 1.0, 1.0, 1.2], "600 K": [1.1, 1.1, 1.1, 1.1], "900 K": [1.1, 1.1, 1.1, 1.1]}, "highest_power_factor_over_relaxation_time_1e10_W_per_m_K2_s": {"300 K": 13, "600 K": 35, "900 K": 55}, "doping_at_that_power_factor_per_cm3": {"300 K": 9e+19, "600 K": 3e+20, "900 K": 4e+20}, "seebeck_coefficient_at_that_power_factor_microvolt_per_K": {"300 K": -131, "600 K": -139, "900 K": -156}, "gap_of_these_bands_eV": 0.95}, "structure": {"cell": {"a": 5.397, "c": 5.207}, "sites": [["Rb", "2d", "1/3", "2/3", 0.281], ["Pt", "1a", 0, 0, 0], ["C", "2c", 0, 0, 0.3784]], "relaxed_in": "r²SCAN", "starting_structure": "a measured one from the Crystallography Open Database"}, "ground_state": {"method": "r²SCAN", "program": "dft", "energy_above_hull_meV_per_atom": 0, "magnetic_order": "none"}, "notes_on_the_results": {"notes": ["The undoped crystal's own electrons and holes change the coefficient by 10 μV/K or more up to 10¹⁹ per cm³ at 900 K, and the second set's often at heavier doping and lower temperature too. Those values hang on the gap, and on giving electrons and holes the same relaxation time. r²SCAN usually makes a gap too narrow. HSE06 gives these bands a gap of 1.49 eV.", "The bands have a gap of 0.95 eV, against a gap of 1.24 eV without spin–orbit coupling.", "Within 0.3 eV of their bottom, the conduction bands have minima at L (3 valleys). Valleys with a barrier of under 15 meV between them count as one.", "The undoped values hang on the gap, and the coefficient above all on the assumption that electrons and holes have the same relaxation time. At 600 K they hold only for a perfect crystal, since a real one's defects can outnumber so few carriers. At 300 K the gap is too wide for the sums to give them."]}, "run_times": {"this_property": ["r²SCAN+SOC single point with band energies, 4 runs (5 atoms, 5×5×5 k-mesh): from 7 s (bands at 42 k-points) to 10 s (bands at 247 k-points) on 16 vCPUs (AMD EPYC), summing to 35 s.", "BoltzTraP2, band interpolation and Boltzmann transport (5 atoms, 4 bands, 459 irreducible k-points): 22 s on 4 vCPUs (Intel Xeon).", "BoltzTraP2, band interpolation and search for valleys (5 atoms, 4 bands, 459 irreducible k-points): 18 s on 4 vCPUs (Intel Xeon).", "Together these used 12 vCPU-minutes."]}}